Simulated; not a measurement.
{"formula": "Ge2Te2S", "space_group": "Cmc2_1", "property": "electric field gradients and quadrupole couplings", "method": {"name": "r²SCAN+rVV10", "program": "dft", "known_error": "In our tests on 74 crystals, 83 quadrupole couplings of various elements lay typically 10% from the measured ones, and within 25% four times in five, though small ones can be far off."}, "notes": ["The gradients are for atoms at rest. Vzz is the tensor's principal value of largest size. A coupling is the size of eQVzz/h, for the isotope's tabulated quadrupole moment Q (Stone, IAEA, INDC(NDS)-0833, 2021). A site's number counts its element's sites in the structure's order.", "Spin–orbit coupling is left out, which can move the gradients at and beside Te. In our tests it moved some heavy elements' by next to nothing, and Bi's in Bi₂Se₃ by over half."], "caution": "Some of these results are doubtful; see the notes after them.", "values": {"sites": {"Ge1": {"Vzz_1e21_V_per_m2": -2.46, "asymmetry": 0.98, "isotope": "73Ge", "quadrupole_coupling_size_MHz": 11.6, "highest_NQR_line_MHz": 1.78}, "Ge2": {"Vzz_1e21_V_per_m2": -3.45, "asymmetry": 0.18, "isotope": "73Ge", "quadrupole_coupling_size_MHz": 16.3, "highest_NQR_line_MHz": 2.72}, "Te1": {"Vzz_1e21_V_per_m2": -18.5, "asymmetry": 0.89}, "Te2": {"Vzz_1e21_V_per_m2": 35.8, "asymmetry": 0.43}, "S": {"Vzz_1e21_V_per_m2": -5.13, "asymmetry": 0.55, "Vzz_axis": "at 81° to its shortest bond (to Ge)", "isotope": "33S", "quadrupole_coupling_size_MHz": 8.61, "highest_NQR_line_MHz": 4.51}}}, "structure": {"cell": {"a": 3.871, "b": 22.882, "c": 5.78}, "sites": [["Ge", "4a", 0, 0.1069, 0], ["Ge", "4a", 0, 0.3098, 0.083], ["Te", "4a", 0, 0.2991, 0.6014], ["Te", "4a", 0, 0.485, 0.4793], ["S", "4a", 0, 0.1199, 0.5978]], "relaxed_in": "r²SCAN+rVV10", "starting_structure": "a calculated one from the Alexandria database"}, "ground_state": {"method": "r²SCAN+rVV10", "program": "dft", "energy_above_hull_meV_per_atom": 102, "magnetic_order": "none"}, "notes_on_the_results": {"notes": ["By Löwdin's projections, S's p orbital along the axis of Vzz holds 1.60 electrons, and the two across it 1.43 each on average. These counts move charge from anions to cations, so they compare only between sites with like neighbours, and to about 0.03 electron. In our tests an imbalance of under 0.2 electron followed the gradient poorly.", "At Ge1, Ge2, Te1 and Te2, a coarser mesh of k-points may change the gradient by up to a quarter, or by 0.04 × 10²¹ V/m² where it is small.", "Where the asymmetry is near 1, Vzz's sign and axis say little."]}, "run_times": {"this_property": ["r²SCAN+rVV10 single point with electric field gradients, 2 runs (10 atoms): 29 s (972 k-points) and 36 s (1,800 k-points) on 16 vCPUs.", "r²SCAN+rVV10 single point (10 atoms, 400 k-points): 19 s on 16 vCPUs (AMD EPYC).", "Together these used 22 vCPU-minutes."]}}